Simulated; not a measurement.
{"material": "amorphous Zr₇₅Mo₂₅", "nominal_atomic_percent": {"Mo": 25.0, "Zr": 75.0}, "how_its_cells_were_made": "The learned potential PET-MAD-S 1.6 cooled 6 melts of about 100 atoms (starting temperature 1800 to 2000 K) at 14 to 16 K/ps, with its pressure corrected to DFT's, to 45% of their starting temperature, and then to 300 K in a few ps. VASP, in r²SCAN at one k-point, without spin, then relaxed each glass's atoms and volume at 0 K. So fast a quench leaves more disorder than a real glass has, and the composition may really crystallise or unmix.", "cell": "Number 3 of 6. One cell's values scatter about the glass's.", "atoms_in_the_cell": {"Mo": 25, "Zr": 75}, "structure": {"method": "A learned potential's quench, relaxed in r²SCAN by VASP.", "cubic_cell_side_angstrom": 12.872, "positions_angstrom": {"Mo": [[8.82, 11.3, 8.31], [3.33, 3.21, 11.22], [4.63, 5.38, 10.38], [1.75, 12.02, 4.24], [1.21, 3.76, 6.79], [11.59, 8.74, 0.85], [12.1, 11.23, 4.92], [7.41, 0.7, 3.6], [1.0, 6.06, 5.86], [10.29, 0.67, 9.33], [8.83, 6.73, 7.14], [10.0, 0.02, 6.8], [2.63, 9.52, 11.63], [4.01, 3.1, 3.14], [1.9, 1.21, 2.63], [6.25, 2.19, 2.1], [2.63, 7.59, 10.06], [5.13, 11.33, 11.82], [12.55, 2.27, 2.06], [11.75, 2.63, 10.24], [0.71, 10.17, 9.69], [4.42, 0.62, 7.66], [7.15, 10.09, 12.39], [10.89, 4.01, 3.03], [2.07, 8.56, 1.02]], "Zr": [[10.43, 9.25, 3.24], [1.16, 4.01, 3.91], [12.82, 7.86, 11.37], [8.18, 6.22, 9.64], [12.21, 6.54, 3.54], [7.91, 4.07, 3.5], [10.81, 10.52, 10.7], [7.55, 1.47, 8.28], [10.64, 5.46, 11.26], [3.85, 4.87, 5.47], [12.23, 5.24, 8.4], [3.45, 7.78, 6.26], [1.84, 2.18, 9.15], [12.29, 1.38, 4.61], [7.89, 9.19, 9.58], [10.93, 0.48, 12.38], [10.59, 8.02, 8.87], [7.22, 0.87, 12.85], [0.64, 9.43, 2.88], [4.08, 11.38, 6.14], [3.26, 9.93, 8.56], [2.86, 12.33, 10.71], [8.33, 12.21, 10.84], [4.41, 0.08, 3.56], [9.14, 9.55, 6.2], [3.31, 6.45, 12.54], [5.15, 8.57, 10.63], [3.87, 9.64, 3.64], [2.72, 1.73, 5.58], [6.94, 10.02, 4.16], [6.74, 3.86, 10.01], [9.12, 2.14, 5.4], [12.84, 12.77, 9.98], [9.57, 1.66, 2.11], [9.7, 3.71, 8.34], [7.72, 8.26, 1.9], [1.41, 12.42, 7.3], [2.68, 6.67, 3.15], [6.28, 11.55, 1.74], [9.07, 6.81, 4.5], [4.54, 3.17, 8.01], [10.16, 6.41, 1.47], [5.45, 3.71, 12.85], [8.33, 4.26, 0.59], [2.62, 5.38, 8.44], [0.76, 7.94, 8.19], [0.37, 5.98, 0.97], [6.04, 7.03, 4.85], [7.46, 4.58, 6.62], [0.26, 10.84, 12.58], [1.04, 4.71, 11.06], [1.09, 1.35, 12.45], [12.08, 1.97, 7.46], [11.67, 10.8, 7.65], [1.43, 9.68, 5.8], [5.95, 11.58, 9.01], [5.82, 2.36, 5.25], [9.34, 8.26, 12.05], [5.48, 6.55, 8.09], [11.55, 3.46, 0.06], [9.58, 11.97, 4.11], [11.09, 4.61, 5.68], [9.08, 2.59, 11.1], [11.61, 7.96, 5.91], [4.9, 8.81, 0.98], [12.25, 12.2, 2.26], [2.43, 3.77, 1.09], [6.63, 6.63, 12.3], [5.51, 5.71, 2.18], [9.51, 11.07, 0.87], [7.06, 12.32, 6.09], [2.8, 11.38, 1.28], [5.24, 1.28, 10.45], [4.12, 1.03, 0.52], [6.22, 9.29, 7.0]]}}, "density": {"method": "The volume that VASP's r²SCAN gave after the learned potential's quench.", "known_error": "Against 31 measured amorphous metals it was 3% high on average, and its root-mean-square error in a change was 9%.", "g_per_cm3": 7.19}, "resistivity": {"method": "Calculated by the Kubo–Greenwood formula, in r²SCAN without spin, by our plane-wave PAW DFT code, at 500 eV on a shifted 3×3×3 mesh. The formula's delta function is broadened to a half-width of 0.1 eV at 1/e of its height. The conductivity is averaged over the axes. The structure is VASP's relaxed one, with no thermal motion, so the temperature enters only by the Fermi function. Spin–orbit coupling, localisation beyond the cell, and a real sample's impurities, voids and surfaces are left out.", "known_error": "It narrowly missed our bar on 93 measured amorphous metals with under 40% of Mn, Fe and Co. It was about 10% low on average, and the root-mean-square error of the logarithm was 26% (32% among films), against 53% for one constant. By a split made afterwards, the 71 that are based on transition metals give 21% against 28%, with 83% of clearly different pairs in the right order, where our bar is 85%. All ten that measure over 300 µΩ cm came out at 0.4 to 0.7 of that. Only one of the 93 held nitrogen, and none was a boride or phosphide of an early transition metal.", "cautions": ["Some of these results are doubtful; see the notes after them."], "at_300_k_microohm_cm": 142.0, "at_other_broadenings_microohm_cm": {"0.05 eV": 149.0, "0.2 eV": 135.0, "0.4 eV": 130.0}, "notes_on_the_results": {"cautions": ["In this cell, the program found no broadening at which the conductivity is level at 300 K.", "Among the checked alloys that were calculated at 100 to 200 µΩ cm, one constant did as well as this method (22%), so a small difference from another such alloy may not be real."]}}, "density_of_states": {"method": "Our sums over the same levels, in r²SCAN without spin, by our plane-wave PAW DFT code, each broadened by exp(−x²/s²) with s = 0.15 eV, and counting both spins.", "known_error": "It wasn't checked against measurements. A measured Sommerfeld coefficient is larger than the bare one, by the electrons' coupling to vibrations and spins.", "at_the_fermi_level_per_ev_and_atom": 1.1}, "run_times": ["r²SCAN ground state and Kubo–Greenwood sums in our DFT code (100 atoms): 454 s on 16 vCPUs (AMD EPYC)."]}